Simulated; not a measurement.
{"material": "amorphous Sb₃₁Se₆₉", "nominal_atomic_percent": {"Sb": 31.0, "Se": 69.0}, "how_its_cells_were_made": "A learned potential (a NEP) made 4 melts of about 100 atoms. Molecular dynamics on the forces of r²SCAN+rVV10, by our DFT code at Γ and a low cutoff, cooled them from 1200 to 300 K at 14 K/ps, under 0.3 GPa. The same functional and build, without spin, then relaxed each glass's atoms and volume at 0 K. The load was chosen to bring six trial glasses near their measured densities when a learned potential cooled them. So fast a quench leaves more disorder than a real glass has, and keeps some of its melt's bonds. The composition may really crystallise or unmix.", "cell": "Number 1 of 4. One cell's values scatter about the glass's.", "atoms_in_the_cell": {"Sb": 30, "Se": 67}, "structure": {"method": "A quench on DFT's forces, last relaxed in r²SCAN+rVV10 by our DFT code.", "cubic_cell_side_angstrom": 14.413, "positions_angstrom": {"Sb": [[5.73, 4.03, 6.76], [12.11, 11.56, 4.93], [0.55, 7.53, 12.24], [3.57, 11.56, 10.0], [13.34, 2.76, 12.66], [0.3, 4.9, 8.92], [6.18, 7.86, 1.94], [6.31, 4.29, 10.77], [9.39, 1.97, 7.32], [10.0, 11.02, 12.66], [2.8, 13.03, 1.83], [2.03, 5.5, 5.39], [8.66, 2.12, 13.35], [7.47, 13.72, 2.29], [7.6, 7.96, 7.98], [10.66, 10.02, 8.31], [8.26, 3.39, 3.8], [5.4, 0.57, 10.27], [1.93, 9.32, 0.8], [13.65, 2.2, 2.22], [4.37, 8.66, 5.14], [9.35, 7.19, 11.32], [12.96, 6.1, 1.18], [3.26, 0.38, 5.52], [10.93, 4.05, 10.09], [10.63, 6.54, 4.26], [1.77, 8.68, 7.81], [9.26, 9.99, 2.24], [6.49, 11.93, 7.25], [11.46, 14.12, 0.41]], "Se": [[7.99, 2.32, 10.74], [3.17, 0.73, 12.0], [3.55, 3.86, 3.9], [10.16, 7.35, 8.34], [0.75, 11.42, 1.75], [8.53, 7.37, 13.86], [5.05, 5.65, 13.85], [11.62, 12.54, 11.23], [11.25, 8.78, 12.16], [1.75, 3.64, 7.13], [4.84, 7.76, 12.98], [8.5, 10.24, 6.7], [5.9, 11.98, 11.21], [14.17, 7.0, 7.48], [9.75, 11.95, 3.88], [12.47, 5.32, 11.73], [11.87, 9.29, 6.15], [13.92, 0.06, 13.42], [6.97, 13.02, 14.19], [1.69, 5.42, 13.38], [0.08, 0.02, 9.71], [13.87, 8.46, 0.28], [14.34, 0.61, 7.44], [1.87, 9.36, 5.3], [2.54, 12.94, 12.29], [7.48, 12.67, 9.57], [5.72, 2.82, 1.39], [2.48, 6.33, 10.53], [1.36, 1.74, 10.58], [9.32, 13.81, 6.68], [12.71, 14.21, 2.67], [6.96, 1.63, 6.48], [11.89, 2.97, 0.45], [12.56, 3.69, 8.08], [7.08, 5.4, 5.03], [7.45, 4.97, 8.5], [11.35, 8.52, 2.69], [9.14, 1.12, 1.76], [2.01, 9.73, 12.62], [8.72, 13.91, 12.91], [3.98, 7.08, 3.08], [5.76, 10.41, 2.44], [9.54, 5.16, 2.35], [1.06, 13.51, 6.04], [6.04, 2.18, 13.56], [7.73, 8.49, 3.93], [4.56, 7.51, 10.65], [5.01, 10.02, 8.07], [10.42, 3.11, 5.25], [11.41, 11.42, 0.41], [3.82, 13.7, 8.56], [13.59, 11.31, 11.63], [13.14, 5.86, 3.76], [0.95, 5.11, 1.24], [0.95, 1.25, 0.45], [3.95, 12.66, 4.19], [11.33, 1.75, 11.3], [3.94, 6.65, 6.85], [7.54, 8.85, 10.43], [4.42, 11.27, 0.64], [2.15, 1.96, 3.75], [11.42, 12.83, 7.18], [0.34, 10.93, 8.16], [13.57, 9.75, 9.86], [4.4, 2.93, 9.61], [5.3, 0.82, 2.54], [7.51, 5.3, 13.97]]}}, "density": {"method": "The volume that r²SCAN+rVV10 gave in our DFT code, after its own quench.", "known_error": "It wasn't checked against measurements of glasses with Sb or Te.", "g_per_cm3": 4.96}, "thermal_conductivity": {"method": "Calculated by the harmonic theory of Allen and Feldman, in r²SCAN+rVV10 without spin, by our plane-wave PAW DFT code. That relaxed the cell's atoms again at its volume, to 0.003 eV/Å, and found its force constants by perturbation theory, at 300 eV and Γ. They were interpolated to 4×4×4 wavevectors, with the long-ranged forces of the Born charges. A mode's diffusivity sums its couplings to the others by the heat flux, and we gave that sum's delta function a Gaussian's standard deviation of 0.34 meV, which is four spacings of the lower half of the modes. The modes have Bose–Einstein statistics, and the structure is frozen at every temperature. Anharmonicity, the long free paths of sound waves, any electrons' heat and a film's interfaces are left out.", "known_error": "It usually reads low, and it failed its check on changes. For about 35 chalcogenide glasses and films at room temperature, it gave a median of about 0.75 of the measured value, and 0.6 to 1.15 for eight in ten. Most bulk selenides read about 0.7, as did Ge₂Sb₂Te₅, the best-measured film, while one laboratory's films and two Te-rich glasses mostly read high. It followed the changes among bulk Ge–Ga–Se glasses, but among like tellurides it did worse than assuming none. Other temperatures are unchecked, and many such glasses soften or crystallise below 600 K. Those checks were on cells that learned potentials had cooled, and none has tested cells that DFT cooled.", "cautions": ["Some of these results are doubtful; see the notes after them."], "at_300_k_w_per_m_k": 0.151, "along_x_y_and_z_at_300_k_w_per_m_k": [0.153, 0.155, 0.146], "by_temperature_w_per_m_k": {"100 K": 0.136, "150 K": 0.145, "200 K": 0.148, "250 K": 0.15, "300 K": 0.151, "400 K": 0.152, "500 K": 0.153, "600 K": 0.153}, "notes_on_the_results": {"cautions": ["In this cell, some interpolated modes away from Γ are imaginary, and are left out."]}}, "dielectric_response": {"method": "Perturbation theory in r²SCAN+rVV10 by our DFT code, on one shifted k-point, with the ions' part from the harmonic modes at Γ. One soft mode can dominate that part in a cell.", "known_error": "These weren't checked against measurements, and defect levels in a quenched cell's gap can inflate them. In 99 chalcogenide cells the electronic constant was a median 6% above that of a method in VASP, and the static one 9%.", "electronic_dielectric_constant": 9.56, "static_dielectric_constant": 19.4, "mean_born_charges_e": {"Sb": 3.03, "Se": -1.36}}, "run_times": ["r²SCAN+rVV10 relaxation, perturbation theory with a field and Allen–Feldman sums in our DFT code (97 atoms): 4,082 s on 16 vCPUs (Intel Xeon)."]}